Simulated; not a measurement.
{"material": "P4/mmm CuAu(101) on Pm-3m PrMg(100)", "family": "joints between two conductors", "design": {"substrate": "PrMg", "film": "CuAu", "fit": 1}, "method": "One abrupt interface between two stoichiometric slabs in vacuum, at 0 K, with the film strained to the substrate. Indices are on the axes of each space group's standard setting. Each crystal was relaxed beforehand in r²SCAN+rVV10 in VASP. The learned potential PET-MAD ranked its faces and endings, and with D3 chose the arrangement, and but for magnetic metals and some other magnets set the film's thinning and inner displacements and each slab's far face, which DFT holds as they are. r²SCAN+rVV10 in our DFT code (PAW, 480 eV, dipole correction) relaxed up to 6 Å on each side of the interface, and the same atoms of each slab alone, for up to three pairs of endings. The values are those of the pair with the highest work of separation less the cost of its two cuts, which is the potential's less what the bare slabs gain in DFT.", "check_against_measurements": {"summary": "The works were compared with published values for 30 pairs. The 6 pairs of solid elements, whose values rest on estimated surface energies, were 0.27 J/m² off (root mean square), but the 24 of a metal on a carbide, nitride or boride, mostly measured as liquid drops and then raised by 28% (the median by which the solid metals' calculated surface energies exceed their liquids' measured surface tensions), were 1.3 J/m² too high on average, and their differences hardly beat predicting none (1.15 against 1.26 J/m²). The work functions of 41 faces, nearly all of elements, were 0.31 eV off, and 0.11 eV too low on average. Works between other compounds, and the distance, are unchecked. About a fifth of the library was added after this comparison: most of its magnets, ordered alloys and semimetals, every crystal of over 24 atoms, and those with Pr, Nd or a noble gas.", "properties": {"work of separation": {"bar": "missed, with an error in a change of 1.18 J/m², against a bar of 0.45 and 1.44 for predicting no change", "least_change_taken_as_resolved": "1.45 J/m²"}, "contact potential": {"bar": "missed, with an error in a change of 0.41 eV, against a bar of 0.30 and 0.82 for predicting no change", "least_change_taken_as_resolved": "0.45 eV"}}}, "warnings": ["The 4f electrons of Pr are held in the core, as for a trivalent atom, by pslibrary's PAW files with an added f projector that was set by agreement with VASP.", "Nothing tests how far the two crystals would react in time, or whether this interface could be grown. Other faces, endings or oxygen contents can give very different values."], "caution": "Some of these results are doubtful; see the notes after them.", "substrate": {"formula": "PrMg", "space_group": "Pm-3m", "face": "(100)", "cells_in_the_ending": 1, "outer_planes_before_relaxing": "Pr, Mg at 2.0 Å", "on_the_relaxed_bare_face": "each element's outermost atom lies at a depth of 0.0 Å for Pr and 1.8 Å for Mg", "bare_work_function_eV": 2.58}, "film": {"formula": "CuAu", "space_group": "P4/mmm", "face": "(101)", "cells_in_the_ending": 1, "outer_planes_before_relaxing": "CuAu, CuAu at 2.2 Å", "on_the_relaxed_bare_face": "each element's outermost atom lies at a depth of 0.0 Å for Au and 0.1 Å for Cu", "note": "The lattice lengths are the unstrained crystal's, and the bare levels the strained film's.", "bare_work_function_eV": 5.11}, "fit": "6 cells of CuAu(101) on 5 of PrMg(100), with [10-1] along [012], in 76.4 Å² and 102 atoms; the film is strained by +0.5% and −2.6% in the plane and +0.7% along its normal", "values": {"work_of_separation_J_per_m2": 2.58, "shortest_distance_across_A": 2.83, "contact_potential_eV": 2.54}, "standard_errors": {}, "definitions": {"work_of_separation_J_per_m2": "The energy to part the interface into two relaxed slabs, with the film still strained.", "shortest_distance_across_A": "The shortest distance between an atom of the substrate and one of the film.", "contact_potential_eV": "The film's work function less the substrate's, on the bare faces that join."}, "search": ["the learned potential PET-MAD, with D3's dispersion, relaxed 32 placings of 2 pairs of endings, and has a work of separation of 2.63 J/m² for this one", "PrMg ends, before relaxing and in one cell of its face, in Pr, Mg at 2.0 Å", "CuAu ends, before relaxing and in one cell of its face, in CuAu, CuAu at 2.2 Å", "CuAu's (101) is (111) on the fcc-like axes that are often used for it", "the potential has no spin, and was given La in place of Pr"], "other_endings": ["in the same DFT with PrMg ending in Mg, Pr at 2.0 Å, which ranks 0.36 J/m² behind: contact potential +1.60 eV and work of separation 2.24 J/m², with a bare work function of 3.51 eV for PrMg and Cu–Mg nearest across (its joined cell's furthest atom, of Au, moved 1.84 Å; less sure, for a rearranged joined cell, the start of a reaction or of mixing and a slab that may have changed form)"], "bonding": "shortest distance across 2.83 Å (Cu–Pr, the film's atom first); contacts within 1.17 times their covalent radii and 0.7 Å of both atoms' shortest: Cu–Pr 13.1 per nm² at 2.83–3.45 Å, Au–Pr 15.7 per nm² at 2.89–3.37 Å, Au–Mg 1.3 per nm² at 3.23 Å", "structure": {"cell_A": [[3.909, 7.819, 0.0], [-7.819, 3.909, 0.0], [0.0, 0.0, 38.4]], "symbols": "Mg Pr Mg Pr Mg Pr Mg Pr Mg Pr Mg Pr Mg Pr Mg Pr Mg Pr Mg Pr Mg Pr Mg Pr Mg Pr Mg Pr Mg Pr Cu Au Cu Au Cu Au Cu Au Cu Au Cu Au Cu Au Cu Au Cu Au Cu Au Cu Au Cu Au Cu Au Cu Au Cu Au Cu Au Cu Au Cu Au Cu Au Cu Au Cu Au Cu Au Cu Au Cu Au Cu Au Cu Au Cu Au Cu Au Cu Au Cu Au Cu Au Cu Au Cu Au Cu Au Cu Au Cu Au", "substrate_atoms": 30, "positions_from_the_learned_potential_A": [[-1.95, 5.86, 7.33], [-3.91, 3.91, 9.36], [-1.95, 5.86, 11.38], [-3.87, 3.92, 13.57], [-1.79, 6.15, 15.3], [-3.88, 3.92, 16.85], [-1.95, 9.77, 7.33], [-3.91, 7.82, 9.36], [-1.95, 9.77, 11.38], [-4.03, 7.76, 13.37], [-2.1, 9.54, 15.27], [-4.07, 7.34, 17.46], [-5.86, 5.86, 7.33], [-3.91, 11.72, 9.36], [-5.86, 5.86, 11.38], [-3.89, 11.62, 13.33], [-6.17, 5.92, 15.26], [-3.58, 11.54, 17.54], [1.96, 5.86, 7.33], [0.0, 3.91, 9.36], [1.96, 5.86, 11.38], [-0.04, 4.02, 13.36], [1.94, 5.9, 15.62], [-0.34, 4.09, 17.52], [-1.95, 1.95, 7.33], [0.0, 7.82, 9.36], [-1.95, 1.95, 11.38], [0.1, 7.88, 13.35], [-1.66, 1.84, 15.28], [0.11, 8.34, 17.5], [-1.6, 8.52, 30.96], [-1.28, 5.91, 31.07], [-2.64, 6.45, 28.84], [-0.36, 7.75, 28.75], [-1.73, 8.26, 26.57], [-1.4, 5.66, 26.57], [-2.88, 6.13, 24.38], [-0.54, 7.37, 24.33], [-1.91, 7.95, 22.16], [-1.63, 5.36, 22.26], [-2.7, 5.52, 19.76], [-0.67, 7.09, 19.96], [-3.56, 4.61, 30.96], [-3.23, 2.0, 31.07], [-4.59, 2.54, 28.84], [-2.31, 3.84, 28.75], [-3.68, 4.36, 26.57], [-3.36, 1.75, 26.57], [-0.82, 9.95, 24.39], [-2.52, 3.5, 24.3], [-3.84, 4.02, 21.76], [0.37, 9.23, 21.99], [-1.19, 10.21, 19.79], [-2.6, 2.89, 19.5], [1.01, 7.22, 30.96], [1.33, 4.61, 31.07], [-0.03, 5.14, 28.84], [2.25, 6.45, 28.75], [0.88, 6.96, 26.57], [1.2, 4.36, 26.57], [-0.23, 4.77, 24.43], [2.07, 6.08, 24.35], [0.78, 6.58, 22.06], [1.07, 4.0, 22.33], [-0.28, 4.55, 20.26], [1.93, 5.88, 18.61], [-0.95, 3.31, 30.96], [-0.63, 0.7, 31.07], [-1.99, 1.23, 28.84], [0.29, 2.54, 28.75], [-1.08, 3.05, 26.57], [-0.75, 0.45, 26.57], [1.67, 8.73, 24.4], [0.11, 2.17, 24.34], [-1.29, 2.78, 22.05], [2.98, 8.01, 22.33], [1.81, 8.12, 20.02], [-0.0, 1.95, 19.83], [-4.21, 9.83, 30.96], [-3.89, 7.21, 31.07], [-5.25, 7.75, 28.84], [-2.96, 9.05, 28.75], [-4.34, 9.57, 26.57], [-4.01, 6.96, 26.57], [-5.36, 7.34, 24.4], [-3.15, 8.71, 24.35], [-4.55, 9.29, 22.04], [-4.16, 6.63, 21.98], [-5.72, 7.55, 20.0], [-3.17, 8.58, 19.91], [-6.16, 5.92, 30.96], [-5.84, 3.3, 31.07], [-7.2, 3.84, 28.84], [-4.92, 5.14, 28.75], [-6.29, 5.66, 26.57], [-5.96, 3.05, 26.57], [-3.46, 11.3, 24.43], [-5.08, 4.75, 24.26], [-6.42, 5.3, 22.02], [-2.15, 10.55, 22.26], [-3.65, 11.07, 20.27], [-5.2, 5.0, 19.48]], "relaxed_positions_A": [[-1.95, 5.86, 7.33], [-3.91, 3.91, 9.36], [-1.95, 5.86, 11.38], [-3.91, 3.91, 13.34], [-1.89, 5.96, 15.17], [-3.9, 3.91, 16.99], [-1.95, 9.77, 7.33], [-3.91, 7.82, 9.36], [-1.95, 9.77, 11.38], [-3.96, 7.8, 13.3], [-2.01, 9.67, 15.16], [-3.98, 7.6, 17.26], [-5.86, 5.86, 7.33], [-3.91, 11.72, 9.36], [-5.86, 5.86, 11.38], [-3.92, 11.67, 13.29], [-6.0, 5.89, 15.14], [-3.74, 11.63, 17.35], [1.96, 5.86, 7.33], [0.0, 3.91, 9.36], [1.96, 5.86, 11.38], [0.01, 3.96, 13.29], [1.96, 5.86, 15.37], [-0.16, 4.0, 17.35], [-1.95, 1.95, 7.33], [0.0, 7.82, 9.36], [-1.95, 1.95, 11.38], [0.05, 7.82, 13.3], [-1.82, 1.92, 15.14], [0.08, 8.03, 17.26], [-1.58, 8.58, 30.93], [-1.25, 5.97, 31.04], [-2.61, 6.51, 28.81], [-0.33, 7.81, 28.72], [-1.7, 8.32, 26.54], [-1.38, 5.72, 26.54], [-2.88, 6.1, 24.34], [-0.54, 7.34, 24.27], [-1.91, 7.98, 22.13], [-1.58, 5.38, 22.19], [-2.81, 5.72, 19.7], [-0.68, 7.19, 19.92], [-3.53, 4.67, 30.93], [-3.21, 2.06, 31.04], [-4.57, 2.6, 28.81], [-2.29, 3.9, 28.72], [-3.66, 4.41, 26.54], [-3.33, 1.81, 26.54], [-0.84, 9.93, 24.33], [-2.53, 3.48, 24.2], [-3.82, 4.04, 21.74], [0.39, 9.24, 21.98], [-1.09, 9.94, 19.7], [-2.54, 3.06, 19.52], [1.03, 7.28, 30.93], [1.35, 4.66, 31.04], [-0.01, 5.2, 28.81], [2.27, 6.51, 28.72], [0.9, 7.02, 26.54], [1.23, 4.41, 26.54], [-0.25, 4.74, 24.39], [2.05, 6.06, 24.26], [0.82, 6.6, 21.94], [1.06, 4.02, 22.24], [-0.23, 4.63, 20.11], [1.96, 5.87, 18.6], [-0.92, 3.37, 30.93], [-0.6, 0.76, 31.04], [-1.96, 1.29, 28.81], [0.32, 2.6, 28.72], [-1.05, 3.11, 26.54], [-0.73, 0.5, 26.54], [1.67, 8.7, 24.34], [0.1, 2.15, 24.27], [-1.25, 2.79, 21.96], [3.0, 8.01, 22.24], [1.77, 8.22, 19.86], [-0.0, 1.96, 19.69], [-4.18, 9.88, 30.93], [-3.86, 7.27, 31.04], [-5.22, 7.81, 28.81], [-2.94, 9.11, 28.72], [-4.31, 9.63, 26.54], [-3.98, 7.02, 26.54], [-5.39, 7.32, 24.36], [-3.16, 8.71, 24.29], [-4.55, 9.3, 21.99], [-4.17, 6.64, 21.99], [-5.69, 7.41, 19.86], [-3.23, 8.5, 19.89], [-6.14, 5.98, 30.93], [-5.81, 3.36, 31.04], [-7.17, 3.9, 28.81], [-4.89, 5.2, 28.72], [-6.26, 5.72, 26.54], [-5.94, 3.11, 26.54], [-3.47, 11.28, 24.39], [-5.09, 4.73, 24.17], [-6.45, 5.34, 21.95], [-2.18, 10.57, 22.16], [-3.69, 11.02, 20.11], [-5.26, 4.78, 19.52]], "largest_force_eV_per_A": 0.024}, "notes_on_the_results": {"warnings": ["The joined cell has rearranged, moving an atom of Au in CuAu by 1.4 Å, and another search could end elsewhere.", "The calculated cell of CuAu differs in shape from its measured one by over 5%, so the fit and the strains may not be the real crystal's."]}, "run_times": ["structure search with the learned potential PET-MAD and D3 (102 atoms): 180 s on 16 vCPUs (AMD EPYC).", "r²SCAN+rVV10 relaxation of a slab in our DFT code, 3 runs (72 to 102 atoms): 117 to 834 s each on 16 vCPUs (AMD EPYC).", "r²SCAN+rVV10 single point of a slab in our DFT code, 2 runs (72 to 102 atoms): 106 to 232 s each on 16 vCPUs (AMD EPYC).", "r²SCAN+rVV10 relaxation of a slab in our DFT code, 2 runs (30 atoms): 137 to 177 s each on 16 vCPUs (AMD EPYC, Intel Xeon).", "r²SCAN+rVV10 single point of a slab in our DFT code, 3 runs (30 to 102 atoms): 59 to 1,066 s each on 16 vCPUs (AMD EPYC)."]}